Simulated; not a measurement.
{"film": "HfSi", "face": "HfSi(210)", "precursor": "Hf(N(CH3)2)3Cp", "co_reactants": ["SiH3CH3"], "abbreviations": {"CpH": "cyclopentadiene, C5H6", "Cp": "cyclopentadienyl, C5H5"}, "about": "A calculated cycle of thermal atomic layer deposition (ALD), in growth on one face of the film itself, so it says nothing of nucleation on another material. Its values are calculated, and use a measurement only where they say so. The precursor and the process may never have been tried, and volatility wasn't calculated. * marks an adsorbed species, (g) a gas and (s) a solid. Formulas show which atoms are joined, and no multiple bonds.", "caveat": "In rev-vdW-DF2's tests of this slab with Cl, CO and an adatom, a finer k-mesh than the energies' moved an energy of adsorption by up to 0.004 eV (0.2%), a wider cell (where the site was the same) by 0.009 eV (0.5%), and more held layers by 0.07 eV (4.1%), where the percentages are of those energies' mean size.", "series": ["Thermal ALD on HfSi(210) with SiH3CH3, in which the metal's precursor changes", "Thermal ALD on HfSi(210) from Hf(N(CH3)2)3Cp, in which the co-reactant changes", "Thermal ALD from Hf(N(CH3)2)3Cp and SiH3CH3, in which the film or its face changes"], "conditions": "Hf(N(CH3)2)3Cp at 10 Pa for 2 s, then SiH3CH3 at 100 Pa for 10 s, each followed by 5 s in vacuum.", "method": {"slab": "The slab was cut from the crystal at rev-vdW-DF2's lattice (a = 6.878, b = 3.778, c = 5.234 Å), and is 6.0 Å thick, with its lowest 42% of atoms held and Si outermost. In rev-vdW-DF2 it had the lowest surface energy of 39 endings of 9 low-index faces that aren't polar, each in its smallest cell, at chemical potentials midway between those of the film's equilibria with its two neighbouring solids.", "dft": "Plane-wave PAW DFT in our DFT code. Each adsorbed fragment and each step was calculated alone on a slab about 11 to 14 Å wide. Learned potentials proposed poses and paths, and rev-vdW-DF2 gave the structures and the adsorbates' harmonic vibrations. r²SCAN+rVV10, optB88-vdW and RPBE are single points on those. optB88-vdW is close kin to rev-vdW-DF2, so their agreement shows little. RPBE has no dispersion, and can leave a molecule unbound on those structures, which acts as a false barrier to its landing, so its kinetics means little for bulky precursors.", "network": "The steps were listed by rule: the loss of each ligand, the scissions of small fragments, chosen transfers of H and of ligands, and the ways to volatile products. A step outside that list may be faster. A metal complex or silane that any of our cycles doses is taken only in the pose in which it lands, even where a step makes it on the face. Some have a form that is lower by 0.2 to about 2 eV, so such a step can be far too slow. A larger ligand breaks down only by the one or two routes that a rough search with the learned potential PET-MAD found easiest, and takes H in one order. That choice matters: for one Ru precursor, adding other cycles' carbon fragments cut the growth 7 to 600 times, and the precursor's own deposition thousands of times.", "rates": "Harmonic transition-state theory, on the adsorbates' own modes less a saddle's lowest, with those under 50 cm⁻¹ raised to that, and ideal gases with their full entropy. There's no tunnelling, and equivalent paths count once. Diffusion and a molecule's landing in its adsorbed state are assumed to have no barrier. An atom joins or leaves a solid, with no barrier, as a bare adatom. On a flat face a lone one usually lies well above the solid, so the last ligand may leave more easily at a real step or island. A metal atom can also do so with one of the face's O, as at a kink, and in a further run with one halogen. Either can give etching, which may or may not be real. Where DFT's layers of a compound film's own elements, or of Al or Zn, gather into islands, atoms also pass straight between those and the solids, which can speed etching as well as growth, though a step's values are a lone adatom's. Other atoms first have to leave theirs.", "simulation": "Our own mean-field rate equations, with 15 sites a nm² and nothing fitted to measurements, ran from the clean face for up to 100 cycles. Residues can go on building up for thousands, so even a growth that isn't marked as still changing may later fall, or stop. By-products never return, one with a metal, Si or B but no C or H leaves no faster than its vapour pressure in that functional allows (where it isn't also a reactant, and the calculated solids and 100 Pa of O2 can make it up; RPBE's is often many powers of ten above the others', and can give false etching), and the face keeps its structure. In a cycle, residues stay on top and block the face, and a solid that their chemical potentials favour is only noted. The precursor was also run by itself, on the steps that all its cycles on this face share, and once more with its metal's carbides, nitrides, oxides and phosphides free to grow and one atomic layer of the film within reach. Any carbon of its own can also become graphite, with no barrier, in a third such run, and in no other. In those three its own O, and its N except on a nitride, are crowded as its other fragments are. No other solid has a surface of its own, so the model can miss the growth of an oxide that ends a real window. The cycles ended sooner only where they repeated exactly, or were very slow to integrate. Any others are marked as still changing if their deposit varied by over 5% plus 0.005 atoms a nm² in the last 30, unless they swing. A swing's mean can depend on the time steps. The metal and each calculated compound of the film's two elements can grow, with no barrier to nucleation or to mixing, though a bare metal atom reaches a compound only through its pure solid, and one atomic layer of the earlier film can react in each cycle, or in the whole of a reactant's run by itself. Many windows rest on that depth. Si or B that nothing takes up stays adsorbed, so its dose limits itself by assumption. Bare foreign adatoms that are under 1e-20 a site name no solid, unless the face also holds islands of them, or bare carbon chains.", "crowding": "A fragment's binding weakens as in DFT's layers of it, or of one with the same two or more atoms other than H, and steeply beyond the densest, which a small cell can make too sharp for a large ligand. Any other, and NH3, is raised by the layer's spreading pressure times its van der Waals footprint, and if it's volatile by at most its binding. Any attraction in DFT's layers is left out, unless single atoms gather into islands. A gas with a calculated vapour pressure counts as volatile above 1e-4 Pa, a sharp switch that can itself start or stop the growth. Only this cycle's own layers lend their curves, so another cycle on this face may crowd the same fragment differently. A molecule that may lie on top of the layer takes almost no room, so one that evaporates slowly can pile up past a layer. A metal complex's saddle is raised as its reactants are, and any other by the mean of its two sides. There are no hydrogen bonds between unlike species, so NH3 and H2O are hindered too much. In 5678 of our rev-vdW-DF2 calculations of a fragment or a saddle in a layer of another, made after this rule was chosen, the mean rise was 0.52 eV, and 0.80 eV by this rule, whose mean error was 0.50 eV (77% of the rises' mean size). 40% of those layers were of O, CO, Cl or F, and 75% on pure metals. A full layer can jam, since a step's products need their whole size in it, which can give a false lack of growth. Growth can be very sensitive to those sizes: making one residue 7% smaller cut one cycle's a hundredfold, and giving fragments that differ only in H their own sizes, in place of one, moved some onsets by over 200 K, in several functionals alike. The model also assumes that H crowds only H, that bare metal atoms crowd only each other, that a co-reactant's own O, N, halogen, Si, B, Al or Zn species crowd only each other (but for O beside a halide or oxide precursor), and that all the rest crowd each other. In DFT's layers those groups do crowd each other. The assumption stands in for a real layer's defects and for reactions on top of it, so the groups' amounts can add up to more than a real face holds. One further run has a single group. Where a layer was calculated in two cells, and its lone fragment binds more strongly in the wider one than in the narrower, that gain is left out, as is any smaller repulsion."}, "checks_against_measurements": ["This model missed our pass mark against published processes (70% of each outcome right, and temperatures within 50 K, better than guessing their median and 75% in order). So did an earlier version, whose cases guided its changes. It ran at its own doses, on flat faces, and is fitted to no case, but wasn't built blind to any. Growth counted, self-limited or not, at any temperature that the paper tried, unless one foreign solid stayed favoured. The figures are rev-vdW-DF2's. Its new cases are too few for a pass. Of 6 processes that grew the metal, it grew it in 3, but all of those are just old cases with one more dose. In 6 that grew an oxide or a nitride, it grew no metal, but nothing else either. For 7 precursors, its temperatures of decomposition were a mean 219 K from the published ones (42% of the absolute temperature; +162 K with its sign), or 120 K (23%; +40 K) if their carbon can become graphite, against 85 K for guessing their median. Many of the published ones are only upper bounds, and one is disputed. On the old cases, which are no test of the changes, it grew the metal in 19 of the 24 that did (RPBE in 4, and rev-vdW-DF2 in 2 if every adsorbate crowds every other), and wrongly in 3 of the 11 that didn't. It was off by 78 K (16%; +58 K) in 18 lowest reported temperatures of growth, against 47 K for guessing, and by 267 K (50%; +255 K) in 8 of decomposition, or 126 K (24%; +37 K) with graphite, against 86 K. Temperatures outside 50 to 650 °C count as those ends, and without graphite 9 of the 15 precursors didn't decompose below 650 °C. Most of the processes that grew the metal burn the ligands of Ru, Rh or Ir, and none confirms the model's growth from a chloride, or of a silicide or an aluminide.", "The model also missed our pass mark on published processes for Co, Cu, Ni, Pt, W and four nitrides, with no silicide or aluminide among them. They were listed beforehand, but the model was then changed after runs on closely related cycles, and a few weren't calculated. In rev-vdW-DF2 it grew the metal in 13 of 15 that did (7 if every adsorbate crowds every other, and 4 in RPBE), though two of those were only a Cu precursor's own decomposition. The count stayed at 13 until more of nitrogen's steps were added, which made it 14, but that came after these results had been seen, so the gain is no test. It grew the metal in just 2 of 12 more that had been set aside as poorer tests. It grew a conducting nitride in 2 of 10 that did, and only from 450 °C. Of 28 that gave an oxide, another nitride or nothing, it wrongly grew the conductor in 11 (4 with that crowding), and nothing in 14. With O₂ or O₃ as the only co-reactant, all 12 processes of Co, Cu, Ni and W really gave oxides, but it gave the metal in 7. It was off by a mean 122 K (23% of the absolute temperature; +89 K with its sign) in 11 lowest reported temperatures of growth, most of all on the nitrides, against 79 K for guessing their median. In 11 temperatures of decomposition, many only bounds and none on Cu or Ni, it was off by 264 K (51%; +264 K), or 135 K (26%; +84 K) with graphite, against 66 K. Those figures count as 650 °C the 2 that didn't grow below that, and the 7 that didn't decompose (1 with graphite).", "Against the tabulated enthalpies of 26 whole reactions of 12 precursors (halides, carbonyls and RuO₄), for each molecule of precursor, the mean absolute error was 1.57 eV (47% of the mean size) in rev-vdW-DF2, 1.59 (47%) in r²SCAN+rVV10, 1.94 (57%) in optB88-vdW and 1.76 (52%) in RPBE. Every one was too far uphill in every method, so the methods' spread doesn't show this error. VASP repeated three of them in all but RPBE, and was a further 0.05 to 0.36 eV uphill (2% to 13% of the error). In rev-vdW-DF2, 93 differences between them of over 0.3 eV (5.1 on average) were 15% off, and 95% had the right sign. So rev-vdW-DF2 missed our pass mark (0.5 eV and 15%). For 3 that burn two precursors' ligands, the mean absolute error was 5.53 eV (8.9% of the mean size) in rev-vdW-DF2, 4.46 (7.1%) in r²SCAN+rVV10, 5.67 (9.1%) in optB88-vdW and 4.88 (7.8%) in RPBE. So rev-vdW-DF2 missed our pass mark (the same).", "Against 15 barriers of small molecules on Ru, Rh, Ir and NiAl, derived from measurements (three are those of functionals that match molecular beams, one of them RPBE), the mean absolute error was 0.41 eV (46% of the mean size) in rev-vdW-DF2, 0.50 (55%) in r²SCAN+rVV10, 0.35 (39%) in optB88-vdW and 0.16 (18%) in RPBE. On average rev-vdW-DF2 put the 7 from the gas 0.56 eV (77%) too low, the 5 splittings on the surface 0.29 eV (31%) too low and the 3 recombinations 0.28 eV (22%) too high. In rev-vdW-DF2, 29 differences between them of over 0.2 eV (0.87 on average) were 58% off, and 86% had the right sign. So rev-vdW-DF2 missed our pass mark (0.2 eV and 25%, with differences under 50% off and 85% right in sign). RPBE met it. Trends between faces are barely tested. No measured case had a halogen, a precursor or a large ligand, or was on Mo or a silicide.", "Against 9 binding energies of H, O and small molecules on Ru, Rh and Ir, derived from measurements, the mean absolute error was 0.33 eV (29% of the mean size) in rev-vdW-DF2, 0.49 (43%) in r²SCAN+rVV10, 0.33 (29%) in optB88-vdW and 0.29 (25%) in RPBE. In rev-vdW-DF2, all of them were too strong. RPBE's error is mostly that of NH₃ and two alkanes, which it binds too weakly or not at all. In rev-vdW-DF2, 7 differences between them of over 0.2 eV (0.61 on average) were 25% off, and 100% had the right sign. So rev-vdW-DF2 missed our pass mark (0.2 eV and 25%, with differences under 50% off and 85% right in sign). Trends between faces are barely tested. No measured case had a halogen, a precursor or a large ligand, or was on Mo or a compound."], "this_network": {"fragments": 91, "steps": {"with a saddle": 133, "with no saddle on their lowest proposed path": 2, "with an estimated top": 4}, "layers": 18}, "how_steps_are_given": "Each functional's list is the reaction energy and the barrier (electronic, in eV), and log10 of the rate constant per second at 200, 300 and 400 °C. All are for the bare face, and count from reactants that lie apart, so crowding changes them. A rate is the constant times each reactant's coverage, and a landing's is for one site at its dose's pressure. The bonds and the prefactor are rev-vdW-DF2's, and the prefactor goes with the electronic barrier at 300 °C. The lists of fastest steps rank only scissions, chosen transfers and desorption, and not additions or most other reverse steps, which may be faster.", "cycle": {"simulation": "rev-vdW-DF2's at 400 °C", "outcome": "no growth of HfSi, with solid SiC favoured", "route": "A closed route for one unit of film, which doesn't run at any useful rate. It's pieced together from the commonest steps in any of that simulation's cycles, with a preference for taking up a co-reactant and for ordinary by-products.", "net": {"reaction": "Hf(N(CH3)2)3Cp(g) + SiH3CH3(g) → HfSi(s) + 9/2 C2H4(g) + 3 HCN(g) + 4 H2(g)", "electronic energy, and free energy at 200, 300 and 400 °C with each gas at 1 bar, in eV": {"rev-vdW-DF2": [9.06, 1.52, 0.17, -1.18], "r²SCAN+rVV10": [9.95, 2.41, 1.06, -0.29], "optB88-vdW": [9.06, 1.52, 0.17, -1.18], "RPBE": [7.23, -0.32, -1.67, -3.01]}, "agreement": "The functionals disagree on the sign at 300 °C, where they differ by up to 2.73 eV, or 356% of its mean size."}, "doses": [{"dose": "Hf(N(CH3)2)3Cp", "sum": "Hf(N(CH3)2)3Cp(g) + 5 C2* + Si* → HfSi(s) + 6 CHCHC* + 3 HCN(g) + 4 H2(g)", "steps": [{"step": "Hf(N(CH3)2)3Cp(g) → Hf(N(CH3)2)3(Cp)*", "rev-vdW-DF2": [-1.62, 0.0, 3.6, 3.6, 3.5], "r²SCAN+rVV10": [-1.8, 0.0, 3.6, 3.6, 3.5], "optB88-vdW": [-1.76, 0.0, 3.6, 3.6, 3.5], "RPBE": [0.55, 0.55, -10.7, -9.4, -8.6]}, {"step": "Hf(N(CH3)2)3(Cp)* → Hf(N(CH3)2)3* + (Cp)*", "note": "Its top is the highest of several saddles.", "rev-vdW-DF2": [-1.59, 0.48, 7.8, 8.7, 9.3], "r²SCAN+rVV10": [-1.55, 0.48, 7.8, 8.7, 9.3], "optB88-vdW": [-1.5, 0.46, 8.0, 8.9, 9.5], "RPBE": [-1.31, 0.61, 6.4, 7.5, 8.3], "bonds_at_the_saddle": "Hf–C 2.45 Å", "log10_prefactor": 12.9}, {"step": "Hf(N(CH3)2)3* → Hf(N(CH3)2)2* + N(CH3)2*", "rev-vdW-DF2": [0.84, 1.38, -0.5, 2.0, 3.8], "r²SCAN+rVV10": [0.99, 1.57, -2.6, 0.3, 2.4], "optB88-vdW": [0.89, 1.34, -0.1, 2.4, 4.1], "RPBE": [0.78, 1.11, 2.3, 4.4, 5.8], "bonds_at_the_saddle": "Hf–N 3.79 Å", "log10_prefactor": 14.1}, {"step": "Hf(N(CH3)2)2* → Hf(CH3NCH2)(N(CH3)2)* + H*", "rev-vdW-DF2": [0.06, 0.65, 7.2, 8.2, 8.9], "r²SCAN+rVV10": [0.03, 0.69, 6.7, 7.8, 8.5], "optB88-vdW": [0.06, 0.69, 6.8, 7.8, 8.6], "RPBE": [0.14, 0.75, 6.1, 7.3, 8.1], "bonds_at_the_saddle": "C–H 1.56 Å", "log10_prefactor": 13.9}, {"step": "Hf(CH3NCH2)(N(CH3)2)* → Hf(N(CH3)2)* + CH3NCH2*", "rev-vdW-DF2": [1.18, 1.65, -3.5, -0.4, 1.8], "r²SCAN+rVV10": [1.4, 1.91, -6.2, -2.7, -0.2], "optB88-vdW": [1.33, 1.68, -3.8, -0.6, 1.6], "RPBE": [1.46, 1.46, -3.0, -0.3, 1.7], "bonds_at_the_saddle": "Hf–N 3.72 Å", "log10_prefactor": 14.1}, {"step": "(Cp)* → cyclo[CCHCHCHCH]* + H*", "rev-vdW-DF2": [0.02, 1.38, -0.3, 1.9, 3.5], "r²SCAN+rVV10": [-0.01, 1.49, -1.5, 0.9, 2.7], "optB88-vdW": [0.13, 1.5, -1.7, 0.8, 2.6], "RPBE": [0.35, 1.67, -3.5, -0.7, 1.3], "bonds_at_the_saddle": "C–H 1.59 Å", "log10_prefactor": 14.0}, {"step": "cyclo[CCHCHCHCH]* → CHCHCHCHC*", "rev-vdW-DF2": [0.33, 1.84, -5.3, -2.0, 0.4], "r²SCAN+rVV10": [0.29, 1.92, -6.0, -2.6, -0.2], "optB88-vdW": [0.33, 1.85, -5.3, -2.0, 0.3], "RPBE": [0.52, 1.93, -6.1, -2.7, -0.3], "bonds_at_the_saddle": "C–C 2.06 Å", "log10_prefactor": 14.2}, {"step": "CHCHCHCHC* → CHCHCHC* + CH*", "rev-vdW-DF2": [0.11, 1.11, 1.9, 3.9, 5.2], "r²SCAN+rVV10": [0.07, 1.13, 1.7, 3.7, 5.1], "optB88-vdW": [0.1, 1.11, 1.8, 3.8, 5.2], "RPBE": [0.13, 1.18, 1.1, 3.2, 4.7], "bonds_at_the_saddle": "C–C 2.24 Å", "log10_prefactor": 13.6}, {"step": "Hf(N(CH3)2)* → Hf(CH3NCH2)* + H*", "rev-vdW-DF2": [0.21, 0.85, 6.1, 7.5, 8.5], "r²SCAN+rVV10": [0.22, 0.9, 5.6, 7.1, 8.1], "optB88-vdW": [0.23, 0.85, 6.2, 7.6, 8.5], "RPBE": [0.03, 0.59, 8.9, 9.8, 10.5], "bonds_at_the_saddle": "C–H 1.64 Å", "log10_prefactor": 15.0}, {"step": "Hf(CH3NCH2)* → Hf* + CH3NCH2*", "rev-vdW-DF2": [1.04, 1.27, -1.5, 0.9, 2.5], "r²SCAN+rVV10": [1.3, 1.51, -4.0, -1.3, 0.7], "optB88-vdW": [1.11, 1.31, -2.0, 0.5, 2.2], "RPBE": [1.51, 1.75, -6.6, -3.4, -1.1], "bonds_at_the_saddle": "Hf–N 3.95 Å", "log10_prefactor": 12.0}, {"step": "CHCHCHC* → CHCHC* + CH*", "rev-vdW-DF2": [0.25, 1.31, -0.2, 2.1, 3.7], "r²SCAN+rVV10": [0.22, 1.42, -1.5, 1.1, 2.9], "optB88-vdW": [0.21, 1.28, 0.1, 2.4, 4.0], "RPBE": [0.33, 1.44, -1.6, 0.9, 2.8], "bonds_at_the_saddle": "C–C 2.10 Å", "log10_prefactor": 13.6}, {"step": "N(CH3)2* → CH3NCH2* + H*", "rev-vdW-DF2": [0.18, 0.87, 4.3, 5.6, 6.6], "r²SCAN+rVV10": [0.19, 0.95, 3.5, 5.0, 6.0], "optB88-vdW": [0.33, 0.95, 3.4, 4.9, 6.0], "RPBE": [0.66, 1.19, 0.9, 2.8, 4.2], "bonds_at_the_saddle": "C–H 1.74 Å", "log10_prefactor": 13.3}, {"step": "CH3NCH2* → CH3NCH* + H*", "times": "3", "rev-vdW-DF2": [0.09, 0.56, 8.5, 9.3, 9.9], "r²SCAN+rVV10": [0.09, 0.59, 8.2, 9.1, 9.7], "optB88-vdW": [0.06, 0.58, 8.2, 9.1, 9.8], "RPBE": [0.17, 0.65, 7.5, 8.6, 9.3], "bonds_at_the_saddle": "C–H 1.64 Å", "log10_prefactor": 14.3}, {"step": "CH3NCH* → CH3N* + CH*", "times": "3", "rev-vdW-DF2": [-0.93, 0.99, 3.5, 5.2, 6.5], "r²SCAN+rVV10": [-1.05, 1.03, 3.0, 4.9, 6.1], "optB88-vdW": [-0.97, 0.98, 3.5, 5.3, 6.5], "RPBE": [-0.9, 2.5, 4.4, 5.8], "bonds_at_the_saddle": "C–N 2.01 Å", "log10_prefactor": 13.9}, {"step": "CH3N* → CH2N* + H*", "times": "3", "rev-vdW-DF2": [0.57, 0.92, 4.2, 5.7, 6.7], "r²SCAN+rVV10": [0.62, 0.99, 3.5, 5.0, 6.2], "optB88-vdW": [0.6, 0.99, 3.5, 5.0, 6.2], "RPBE": [0.74, 2.5, 4.3, 5.5], "bonds_at_the_saddle": "C–H 1.73 Å", "log10_prefactor": 13.7}, {"step": "CH2N* → HCN* + H*", "times": "3", "rev-vdW-DF2": [0.64, 1.17, 2.4, 4.4, 5.7], "r²SCAN+rVV10": [0.63, 1.28, 1.2, 3.4, 4.9], "optB88-vdW": [0.73, 1.21, 2.0, 4.0, 5.4], "RPBE": [0.77, 1.21, 2.0, 4.0, 5.4], "bonds_at_the_saddle": "C–H 1.55 Å", "log10_prefactor": 14.7}, {"step": "HCN* → HCN(g)", "times": "3", "rev-vdW-DF2": [1.78, 1.78, -1.5, 1.7, 4.0], "r²SCAN+rVV10": [1.94, 1.94, -3.2, 0.4, 2.8], "optB88-vdW": [1.68, 1.68, -0.4, 2.6, 4.7], "RPBE": [0.96, 0.96, 7.3, 9.0, 10.2], "log10_prefactor": 17.4}, {"step": "C2* + H* → CHC*", "times": "5", "rev-vdW-DF2": [-0.2, 0.82, 4.8, 6.3, 7.4], "r²SCAN+rVV10": [-0.22, 0.89, 4.1, 5.7, 6.9], "optB88-vdW": [-0.2, 0.8, 5.0, 6.5, 7.5], "RPBE": [-0.35, 0.82, 4.8, 6.3, 7.4], "bonds_at_the_saddle": "C–H 1.87 Å", "log10_prefactor": 13.5}, {"step": "CHC* + CH* → CHCHC*", "times": "5", "rev-vdW-DF2": [-0.7, 0.97, 2.8, 4.6, 5.9], "r²SCAN+rVV10": [-0.64, 1.12, 1.2, 3.3, 4.8], "optB88-vdW": [-0.69, 0.97, 2.8, 4.6, 5.9], "RPBE": [-0.67, 0.95, 3.0, 4.8, 6.1], "bonds_at_the_saddle": "C–C 2.09 Å", "log10_prefactor": 13.2}, {"step": "2 H* → H2*", "times": "4", "rev-vdW-DF2": [0.09, 0.67, 6.5, 7.7, 8.6], "r²SCAN+rVV10": [0.1, 0.71, 6.1, 7.4, 8.3], "optB88-vdW": [0.05, 0.66, 6.6, 7.8, 8.6], "RPBE": [-0.03, 0.62, 7.1, 8.2, 9.0], "bonds_at_the_saddle": "H–H 1.29 Å", "log10_prefactor": 13.6}, {"step": "H2* → H2(g)", "times": "4", "rev-vdW-DF2": [0.38, 0.38, 11.0, 11.6, 11.9], "r²SCAN+rVV10": [0.44, 0.44, 10.4, 11.1, 11.5], "optB88-vdW": [0.37, 0.37, 11.2, 11.7, 12.1], "RPBE": [0.18, 0.18, 13.0, 13.1, 13.1], "log10_prefactor": 14.9}, {"step": "Hf* → Hf(s)", "reaction_energy_eV": {"rev-vdW-DF2": -1.46, "r²SCAN+rVV10": -1.71, "optB88-vdW": -1.49, "RPBE": -1.51}}, {"step": "Hf(s) + Si* → HfSi(s)", "reaction_energy_eV": {"rev-vdW-DF2": -1.74, "r²SCAN+rVV10": -1.95, "optB88-vdW": -1.7, "RPBE": -1.73}}]}, {"dose": "SiH3CH3", "sum": "SiH3CH3(g) + 6 CHCHC* → 9/2 C2H4(g) + 5 C2* + Si*", "steps": [{"step": "SiH3CH3(g) → SiH3CH3*", "rev-vdW-DF2": [-1.26, 0.0, 5.1, 5.0, 5.0], "r²SCAN+rVV10": [-1.35, 0.0, 5.1, 5.0, 5.0], "optB88-vdW": [-1.2, 0.0, 5.1, 5.0, 5.0], "RPBE": [-0.49, 0.0, 5.1, 5.0, 4.9]}, {"step": "SiH3CH3* → SiH2CH3* + H*", "rev-vdW-DF2": [-0.11, 0.19, 11.6, 11.9, 12.1], "r²SCAN+rVV10": [-0.12, 0.21, 11.4, 11.7, 11.9], "optB88-vdW": [-0.04, 0.21, 11.4, 11.7, 11.9], "RPBE": [-0.06, 0.2, 11.5, 11.8, 12.0], "bonds_at_the_saddle": "Si–H 1.87 Å", "log10_prefactor": 13.6}, {"step": "SiH2CH3* → SiHCH3* + H*", "rev-vdW-DF2": [0.12, 0.27, 10.8, 11.2, 11.6], "r²SCAN+rVV10": [0.17, 0.31, 10.4, 10.9, 11.3], "optB88-vdW": [0.13, 0.3, 10.5, 11.0, 11.3], "RPBE": [0.16, 0.3, 10.6, 11.0, 11.4], "bonds_at_the_saddle": "Si–H 2.00 Å", "log10_prefactor": 13.7}, {"step": "CHCHC* → CHC* + CH*", "times": "6", "rev-vdW-DF2": [0.7, 1.68, -3.4, -0.3, 1.8], "r²SCAN+rVV10": [0.64, 1.76, -4.2, -1.1, 1.2], "optB88-vdW": [0.69, 1.66, -3.2, -0.2, 1.9], "RPBE": [0.67, 1.62, -2.7, 0.2, 2.2], "bonds_at_the_saddle": "C–C 2.09 Å", "log10_prefactor": 14.4}, {"step": "SiHCH3* → SiCH3* + H*", "rev-vdW-DF2": [0.52, 0.57, 8.2, 9.2, 9.9], "r²SCAN+rVV10": [0.55, 0.6, 7.9, 8.9, 9.6], "optB88-vdW": [0.6, 0.62, 7.6, 8.7, 9.4], "RPBE": [0.64, 0.64, 7.3, 8.5, 9.3], "bonds_at_the_saddle": "Si–H 2.17 Å", "log10_prefactor": 14.1}, {"step": "SiCH3* → CH3* + Si*", "rev-vdW-DF2": [0.18, 0.69, 5.4, 6.6, 7.5], "r²SCAN+rVV10": [0.19, 0.78, 4.5, 5.8, 6.8], "optB88-vdW": [0.23, 0.68, 5.5, 6.7, 7.5], "RPBE": [0.41, 0.76, 4.7, 6.0, 6.9], "bonds_at_the_saddle": "C–Si 2.55 Å", "log10_prefactor": 12.7}, {"step": "CHC* → C2* + H*", "times": "5", "rev-vdW-DF2": [0.2, 1.01, 3.7, 5.4, 6.6], "r²SCAN+rVV10": [0.22, 1.11, 2.7, 4.5, 5.9], "optB88-vdW": [0.2, 1.0, 3.8, 5.5, 6.7], "RPBE": [0.35, 1.17, 2.1, 4.0, 5.4], "bonds_at_the_saddle": "C–H 1.87 Å", "log10_prefactor": 14.3}, {"step": "CH3* → CH2* + H*", "rev-vdW-DF2": [-0.16, 0.82, 5.8, 7.1, 8.0], "r²SCAN+rVV10": [-0.17, 0.91, 4.8, 6.3, 7.3], "optB88-vdW": [-0.16, 0.85, 5.5, 6.8, 7.8], "RPBE": [-0.04, 0.89, 5.0, 6.4, 7.4], "bonds_at_the_saddle": "C–H 1.71 Å", "log10_prefactor": 14.3}, {"step": "CH2* → CH* + H*", "rev-vdW-DF2": [0.26, 0.97, 3.9, 5.5, 6.6], "r²SCAN+rVV10": [0.28, 1.06, 2.9, 4.7, 6.0], "optB88-vdW": [0.25, 1.0, 3.5, 5.2, 6.4], "RPBE": [0.31, 0.99, 3.6, 5.3, 6.5], "bonds_at_the_saddle": "C–H 1.73 Å", "log10_prefactor": 14.0}, {"step": "CHC* + H* → CH2C*", "rev-vdW-DF2": [-0.57, 0.47, 8.1, 9.0, 9.6], "r²SCAN+rVV10": [-0.55, 0.57, 7.1, 8.2, 8.9], "optB88-vdW": [-0.65, 0.48, 8.1, 9.0, 9.6], "RPBE": [-0.74, 0.47, 8.2, 9.1, 9.7], "bonds_at_the_saddle": "C–H 1.67 Å", "log10_prefactor": 13.2}, {"step": "CH2C* + H* → CH2CH*", "rev-vdW-DF2": [-0.22, 0.62, 6.6, 7.7, 8.5], "r²SCAN+rVV10": [-0.26, 0.67, 6.1, 7.3, 8.2], "optB88-vdW": [-0.21, 0.65, 6.3, 7.5, 8.4], "RPBE": [-0.28, 0.61, 6.7, 7.8, 8.6], "bonds_at_the_saddle": "C–H 1.73 Å", "log10_prefactor": 13.2}, {"step": "2 CH* → C2H2*", "times": "7/2", "rev-vdW-DF2": [-0.03, 1.25, -0.3, 2.0, 3.6], "r²SCAN+rVV10": [0.04, 1.36, -1.5, 1.1, 2.8], "optB88-vdW": [0.06, 1.3, -0.9, 1.5, 3.2], "RPBE": [0.01, 1.3, -0.9, 1.6, 3.3], "bonds_at_the_saddle": "C–C 2.31 Å", "log10_prefactor": 13.0}, {"step": "C2H2* + H* → CH2CH*", "times": "7/2", "rev-vdW-DF2": [-0.24, 0.77, 5.4, 6.8, 7.8], "r²SCAN+rVV10": [-0.26, 0.8, 5.1, 6.5, 7.5], "optB88-vdW": [-0.31, 0.79, 5.2, 6.6, 7.6], "RPBE": [-0.44, 0.72, 6.0, 7.3, 8.2], "bonds_at_the_saddle": "C–H 1.66 Å", "log10_prefactor": 13.6}, {"step": "CH2CH* + H* → C2H4*", "times": "9/2", "rev-vdW-DF2": [0.14, 0.88, 4.1, 5.8, 6.9], "r²SCAN+rVV10": [0.18, 0.95, 3.4, 5.1, 6.4], "optB88-vdW": [0.04, 0.87, 4.2, 5.8, 7.0], "RPBE": [-0.18, 0.83, 4.6, 6.2, 7.3], "bonds_at_the_saddle": "C–H 1.66 Å", "log10_prefactor": 13.5}, {"step": "C2H4* → C2H4(g)", "times": "9/2", "rev-vdW-DF2": [0.83, 0.83, 7.2, 8.6, 9.5], "r²SCAN+rVV10": [0.89, 0.89, 6.6, 8.1, 9.1], "optB88-vdW": [0.85, 0.85, 7.0, 8.4, 9.3], "RPBE": [0.27, 0.27, 13.0, 13.1, 13.1], "log10_prefactor": 15.9}]}]}, "competing_reactions": {"fastest_steps_of_each_reactant_and_ligand": {"Hf(N(CH3)2)3(Cp)*": [{"step": "Hf(N(CH3)2)3(Cp)* → Hf(N(CH3)2)3* + (Cp)*", "values": "as above"}, {"step": "Hf(N(CH3)2)3(Cp)* → Hf(N(CH3)2)2(Cp)* + N(CH3)2*", "note": "Its top is the highest of several saddles.", "rev-vdW-DF2": [-1.54, 0.35, 8.0, 8.7, 9.2], "r²SCAN+rVV10": [-1.56, 0.35, 8.0, 8.7, 9.2], "optB88-vdW": [-1.45, 0.37, 7.8, 8.5, 9.0], "RPBE": [-1.14, 0.63, 5.0, 6.2, 7.1], "bonds_at_the_saddle": "Hf–N 3.20 Å", "log10_prefactor": 11.8}, {"step": "Hf(N(CH3)2)3(Cp)* → Hf(cyclo[CCHCHCHCH])(N(CH3)2)3* + H*", "rev-vdW-DF2": [-1.24, 0.72, 6.7, 7.7, 8.5], "r²SCAN+rVV10": [-1.21, 0.78, 6.1, 7.3, 8.1], "optB88-vdW": [-1.05, 0.81, 5.7, 7.0, 7.8], "RPBE": [-0.39, 1.14, 2.2, 4.0, 5.3], "bonds_at_the_saddle": "C–H 1.50 Å", "log10_prefactor": 14.1}, {"step": "Hf(N(CH3)2)3(Cp)* → Hf(N(CH3)2)3Cp(g)", "rev-vdW-DF2": [1.62, 1.62, 4.2, 7.1, 9.1], "r²SCAN+rVV10": [1.8, 1.8, 2.3, 5.5, 7.7], "optB88-vdW": [1.76, 1.76, 2.7, 5.8, 8.0], "RPBE": [-0.55, 0.0, 13.0, 13.1, 13.1], "log10_prefactor": 21.3}], "SiH3CH3*": [{"step": "SiH3CH3* → SiH2CH3* + H*", "values": "as above"}, {"step": "SiH3CH3* → SiH3CH3(g)", "rev-vdW-DF2": [1.26, 1.26, 3.7, 5.9, 7.5], "r²SCAN+rVV10": [1.35, 1.35, 2.7, 5.1, 6.8], "optB88-vdW": [1.2, 1.2, 4.3, 6.5, 7.9], "RPBE": [0.49, 0.49, 11.9, 12.7, 13.1], "log10_prefactor": 17.0}, {"step": "SiH3CH3* → SiH3* + CH3*", "rev-vdW-DF2": [0.5, 1.12, 1.0, 3.0, 4.4], "r²SCAN+rVV10": [0.51, 1.16, 0.5, 2.6, 4.1], "optB88-vdW": [0.6, 1.18, 0.3, 2.4, 3.9], "RPBE": [0.77, 1.29, -0.9, 1.5, 3.1], "bonds_at_the_saddle": "C–Si 2.12 Å", "log10_prefactor": 12.8}], "N(CH3)2*": [{"step": "N(CH3)2* → CH3NCH2* + H*", "values": "as above"}], "(Cp)*": [{"step": "(Cp)* → cyclo[CCHCHCHCH]* + H*", "values": "as above"}]}, "the_precursor_alone": {"about": "One dose and purge of the precursor on the clean face at 400 °C, in rev-vdW-DF2's simulation.", "gases_given_off_less_taken_up_per_nm2": {"H2(g)": 7.7, "Hf(N(CH3)2)3Cp(g)": -0.81, "HCN(g)": 0.13, "CH3NCH2(g)": 0.015, "HN(CH3)2(g)": 0.0057}, "left_on_each_nm2": {"C2*": 2.4, "N*": 2.3, "Hf(cyclo[CCHCHCHCH])*": 0.46, "CHCHC*": 0.41, "CHCHCHC*": 0.091}, "one_of_its_routes": "Hf(N(CH3)2)3Cp(g) → Hf(cyclo[CCHCHCHCH])* + 3 HCN(g) + 8 H2(g) + 3/2 C2*", "steps": [{"step": "Hf(N(CH3)2)3Cp(g) → Hf(N(CH3)2)3(Cp)*", "values": "as above"}, {"step": "Hf(N(CH3)2)3(Cp)* → Hf(N(CH3)2)2(Cp)* + N(CH3)2*", "values": "as above"}, {"step": "Hf(N(CH3)2)2(Cp)* → Hf(N(CH3)2)(Cp)* + N(CH3)2*", "rev-vdW-DF2": [0.41, 2.4, 4.4, 5.7], "r²SCAN+rVV10": [0.54, 1.22, 0.9, 3.2, 4.7], "optB88-vdW": [0.43, 1.05, 2.7, 4.6, 6.0], "RPBE": [0.01, 0.88, 4.5, 6.1, 7.2], "bonds_at_the_saddle": "Hf–N 3.20 Å", "log10_prefactor": 13.9}, {"step": "Hf(N(CH3)2)(Cp)* → Hf(Cp)* + N(CH3)2*", "rev-vdW-DF2": [1.02, 1.66, -4.0, -1.0, 1.2], "r²SCAN+rVV10": [1.18, 1.72, -4.7, -1.5, 0.7], "optB88-vdW": [1.02, 1.61, -3.4, -0.5, 1.6], "RPBE": [0.74, 1.42, -1.5, 1.1, 3.0], "bonds_at_the_saddle": "Hf–N 3.34 Å", "log10_prefactor": 13.6}, {"step": "Hf(Cp)* → Hf(cyclo[CCHCHCHCH])* + H*", "rev-vdW-DF2": [0.33, 0.95, 3.8, 5.4, 6.4], "r²SCAN+rVV10": [0.35, 1.0, 3.3, 4.9, 6.1], "optB88-vdW": [0.44, 1.0, 3.3, 4.9, 6.0], "RPBE": [0.77, 1.07, 2.6, 4.3, 5.5], "bonds_at_the_saddle": "C–H 1.63 Å", "log10_prefactor": 13.7}, {"step": "N(CH3)2* → CH3NCH2* + H*", "times": "3", "values": "as above"}, {"step": "CH3NCH2* → CH3NCH* + H*", "times": "3", "values": "as above"}, {"step": "CH3NCH* → CH3N* + CH*", "times": "3", "values": "as above"}, {"step": "CH3N* → CH2N* + H*", "times": "3", "values": "as above"}, {"step": "CH2N* → HCN* + H*", "times": "3", "values": "as above"}, {"step": "HCN* → HCN(g)", "times": "3", "values": "as above"}, {"step": "2 CH* → C2H2*", "times": "3/2", "values": "as above"}, {"step": "C2H2* → CHC* + H*", "times": "3/2", "rev-vdW-DF2": [0.55, 1.28, 1.8, 3.9, 5.4], "r²SCAN+rVV10": [0.55, 1.44, 0.1, 2.5, 4.2], "optB88-vdW": [0.54, 1.22, 2.5, 4.5, 5.9], "RPBE": [0.58, 1.33, 1.2, 3.4, 5.0], "bonds_at_the_saddle": "C–H 2.06 Å", "log10_prefactor": 15.2}, {"step": "CHC* → C2* + H*", "times": "3/2", "values": "as above"}, {"step": "2 H* → H2*", "times": "8", "values": "as above"}, {"step": "H2* → H2(g)", "times": "8", "values": "as above"}]}, "by_thermodynamics": {"about": "Each reactant's most favourable overall reaction by itself or with the film, whatever its rate, among the calculated solids and this network's gases, by rev-vdW-DF2's free energy at 300 °C.", "Hf(N(CH3)2)3Cp": {"reaction": "26 HfSi(s) + Hf(N(CH3)2)3Cp(g) → 13 HfSi2(s) + 11 HfC(s) + 3 HfN(s) + 23/2 H2(g)", "electronic energy, and free energy at 200, 300 and 400 °C with each gas at 1 bar, in eV": {"rev-vdW-DF2": [-9.25, -17.76, -18.91, -20.13], "r²SCAN+rVV10": [-8.19, -16.69, -17.85, -19.06], "optB88-vdW": [-10.23, -18.73, -19.89, -21.1], "RPBE": [-3.2, -11.7, -12.86, -14.07]}, "agreement": "The functionals agree on the sign at 300 °C, where they differ by up to 7.03 eV, or 40% of its mean size."}, "SiH3CH3": {"reaction": "3 HfSi(s) + SiH3CH3(g) → 2 HfSi2(s) + HfC(s) + 3 H2(g)", "electronic energy, and free energy at 200, 300 and 400 °C with each gas at 1 bar, in eV": {"rev-vdW-DF2": [-0.06, -1.36, -1.55, -1.76], "r²SCAN+rVV10": [0.24, -1.06, -1.26, -1.46], "optB88-vdW": [0.0, -1.3, -1.49, -1.7], "RPBE": [0.7, -0.6, -0.8, -1.0]}, "agreement": "The functionals agree on the sign at 300 °C, where they differ by up to 0.75 eV, or 59% of its mean size."}}, "decomposition_in_the_gas": {"method": "Single points in Gaussian bases in our DFT code, on PBE0-D3(BJ) structures, for the single steps that a search with the learned potential OrbMol-v2 found likeliest. Saddles have transition-state theory's rates, and bonds that break without one a ceiling, from rejoining at every collision. The rates are for 10 Pa of the vapour in 100 Pa of N2, and are forward ones alone, so less is lost where the products rejoin. Surfaces, chains and routes of several steps aren't counted, and can be far faster. Against 5 measured rates of silanes' and aluminium alkyls' eliminations at high pressure, the rates were off by a mean factor of 18.1 in ωB97M-V, 19.8 in PBE0-D3(BJ) and 86.0 in r²SCAN-D4. As free-energy barriers, in ωB97M-V, 8 differences between them of over 0.2 eV (0.68 on average) were 29% off, and 100% had the right sign. So ωB97M-V missed our pass mark (tenfold, with differences under 50% off and 85% right in sign). No transition metal's rate was checked, nor the slowing at low pressure. These rates aren't in the simulation.", "Hf(N(CH3)2)3Cp": {"fastest_at_400_°C": "Hf(N(CH3)2)3Cp → Hf(CH3NCH2)(N(CH3)2)Cp + HN(CH3)2", "log10 of the calculated channels' forward rate per second at 200, 300 and 400 °C": {"ωB97M-V": [-5.3, -1.1, 1.3], "PBE0-D3(BJ)": [-4.9, -0.8, 2.1], "r²SCAN-D4": [-5.4, -1.2, 1.8], "ωB97M(2)": [-5.5, -1.2, 1.6]}}, "SiH3CH3": {"fastest_at_400_°C": "SiH3CH3 → SiHCH3 + H2", "doubts": ["This molecule is one of the check's. At 915 °C and high pressure, ωB97M-V's rate for single molecules is 1.8 times too slow."], "log10 of the calculated channels' forward rate per second at 200, 300 and 400 °C": {"ωB97M-V": [-14.1, -9.2, -5.7], "PBE0-D3(BJ)": [-12.9, -8.2, -4.9], "r²SCAN-D4": [-12.6, -7.9, -4.7], "ωB97M(2)": [-15.1, -10.0, -6.4], "CCSD(T)": [-14.6, -9.5, -6.0]}}}}, "simulated_growth": {"about": "Simulated every 25 °C. Growth is the metal's atoms a nm² in the last cycle, and counts from 0.15. It's unlimited, as in chemical vapour deposition, if it's over 30 or if a dose of the precursor by itself still deposits over a quarter as much after 200 to 1,900 s of it, on the shared steps, which lack any traps or routes that this cycle's add. That deposit may then still be changing, by tenfold or more. What one reactant deposits otherwise is named at about that share, and etching is a net loss of the metal. Such rates assume an endless supply of gas. Self-limited growth needn't be saturated, since the cycle may clear the residues that stop a reactant by itself. A window is where growth is self-limited, the metal's share of the deposit is within 9 at.% of the film's, the precursor doesn't go on depositing with its residues, and no foreign solid is named. One is named only if it's favoured at the end of every dose (in unlimited growth, of the precursor's), among the elements and the incomplete set of compounds, nearly all binary, that were calculated. The face also has to hold over one atom a nm² of each of its foreign elements, even if only in whole ligands, so a solid may be favoured within a window too. Of several, the one that gains most for each of its atoms is named, though another may be more stable. All four functionals put every checked deposition from a halide, a carbonyl or RuO4 too far uphill, by about half of its enthalpy's mean size, so a lack of growth, or etching, may be false even where they agree.", "doubt": "The precursor's carbon has no sink in the model's main runs, so any that stays shuts the face, and limits the growth by assumption. A lack of deposition by the precursor alone, or a window's upper end, is therefore no sign that it's stable. In the other limit, if its carbon can also become graphite with no barrier, which may be too easy, the precursor alone first goes on depositing at 575 °C in rev-vdW-DF2. Only bare C atoms and chains become graphite, so any other fragments can jam the face, and delay that by over 100 K.", "rev-vdW-DF2": {"outcomes": {"50 to 650 °C": "no growth of HfSi, with solid SiC favoured"}, "°C": [100, 150, 200, 250, 300, 350, 400], "Hf in a cycle": [0, 0, 0, 0, 0, 0, 0], "Si in a cycle": [0, 0, 0, 0, 0, 0, 0], "Hf from the precursor alone, with no sink for its carbon": [0, 0, 0, 0, 0, 0, 0], "Hf from the precursor alone, if its residues can form solids, and its carbon graphite, with no barrier": [0, 0, 0, 0, 0.0053, 0, 0], "C left in broken ligands by its first dose": [2.0, 2.3, 4.4, 5.0, 7.9, 9.9, 8.7], "at_400_°C_where_the_cycles_give_no_growth": {"left_on_each_nm2": {"Si*": 15, "C2*": 4.9, "N*": 1.8, "Hf(cyclo[CCHCHCHCH])*": 0.46}, "most_limiting_step": "Hf(cyclo[CCHCHCHCH])* → Hf* + cyclo[CCHCHCHCH]*, in the dose and purge of SiH3CH3. Its barrier on the bare face is 2.68 eV. Made ten times faster both ways, it raises the growth a few cycles later from 9.5e-06 to 4.9e-05, the most of 44 tried that pile up no residue. Over the last 20 of 200 more cycles the mean growth is 4.9e-05 with that haste, and 9.5e-06 without. It makes a bare adatom, which real growth may not need."}}, "r²SCAN+rVV10": {"outcomes": {"50 to 650 °C": "no growth of HfSi, with solid SiC favoured"}, "°C": [100, 150, 200, 250, 300, 350, 400], "Hf in a cycle": [0, 0, 0, 0, 0, 0, 0], "Si in a cycle": [0, 0, 0, 0, 0, 0, 0], "Hf from the precursor alone, with no sink for its carbon": [0, 0, 0, 0, 0, 0, 0], "Hf from the precursor alone, if its residues can form solids, and its carbon graphite, with no barrier": [0, 0, 0, 0, 0, 0, 0], "C left in broken ligands by its first dose": [0.89, 1.1, 1.7, 4.4, 6.5, 10, 10], "at_400_°C_where_the_cycles_give_no_growth": {"left_on_each_nm2": {"Si*": 15, "C2*": 4.3, "N*": 2.4, "Hf(cyclo[CCHCHCHCH])*": 0.71}, "most_limiting_step": "Hf(N(CH3)2)3(Cp)* → Hf(N(CH3)2)3* + (Cp)*, in the dose and purge of Hf(N(CH3)2)3Cp. Its barrier on the bare face is 0.48 eV. Made ten times faster both ways, it raises the growth a few cycles later from 7.3e-06 to 6.7e-05, the most of 42 tried that pile up no residue. Over the last 20 of 200 more cycles the mean growth is 6.7e-05 with that haste, and 7.3e-06 without."}}, "optB88-vdW": {"outcomes": {"50 to 650 °C": "no growth of HfSi, with solid SiC favoured"}, "°C": [100, 150, 200, 250, 300, 350, 400], "Hf in a cycle": [0, 0, 0, 0, 0, 0, 0], "Si in a cycle": [0, 0, 0, 0, 0, 0, 0], "Hf from the precursor alone, with no sink for its carbon": [0, 0, 0, 0, 0, 0, 0], "Hf from the precursor alone, if its residues can form solids, and its carbon graphite, with no barrier": [0, 0, 0, 0, 0, 0, 0], "C left in broken ligands by its first dose": [0.99, 1.0, 3.1, 4.7, 12, 13, 12], "at_400_°C_where_the_cycles_give_no_growth": {"left_on_each_nm2": {"Si*": 15, "C2*": 3.5, "N*": 2.6, "Hf(cyclo[CCHCHCHCH])*": 1.0}, "most_limiting_step": "Hf(Cp)* → Hf* + (Cp)*, in the dose and purge of SiH3CH3. Its barrier on the bare face is 1.99 eV. Made ten times faster both ways, it raises the growth a few cycles later from 0.00012 to 0.00084, the most of 43 tried that pile up no residue. Over the last 20 of 200 more cycles the mean growth is 0.00087 with that haste, and 0.00012 without. It makes a bare adatom, which real growth may not need."}}, "RPBE": {"outcomes": {"50 to 650 °C": "no growth of HfSi"}, "°C": [100, 150, 200, 250, 300, 350, 400], "Hf in a cycle": [0, 0, 0, 0, 0, 0, 0], "Si in a cycle": [0, 0, 0, 0, 0, 0, 0], "Hf from the precursor alone, with no sink for its carbon": [0, 0, 0, 0, 0, 0, 0], "Hf from the precursor alone, if its residues can form solids, and its carbon graphite, with no barrier": [0, 0, 0, 0, 0, 0, 0], "C left in broken ligands by its first dose": [0, 0, 0, 0, 0, 0, 0], "at_400_°C_where_the_cycles_give_no_growth": {"left_on_each_nm2": {"Si*": 15, "C2*": 0.17}}}, "rev-vdW-DF2, if every adsorbate crowds every other": {"50 °C": "no growth of HfSi, with solid HfC favoured", "75 to 225 °C": "no growth of HfSi, with solid C favoured", "250 to 275 °C": "no growth of HfSi, with solid Si3N4 favoured", "300 to 400 °C": "no growth of HfSi, with solid C favoured", "425 °C": "no growth of HfSi, with solid SiC favoured", "450 to 475 °C": "no growth of HfSi, with solid C favoured", "500 to 650 °C": "no growth of HfSi"}}, "one_simulated_cycle": {"about": "Cycle 100 of rev-vdW-DF2's simulation at 400 °C, on each nm². Only the largest amounts are given.", "doses": [{"dose": "Hf(N(CH3)2)3Cp", "gases_given_off_less_taken_up": {}, "left_after_its_purge": {"Si*": 15, "C2*": 4.9, "N*": 1.8, "Hf(cyclo[CCHCHCHCH])*": 0.46}, "change_in_solids": {}}, {"dose": "SiH3CH3", "gases_given_off_less_taken_up": {}, "left_after_its_purge": {"Si*": 15, "C2*": 4.9, "N*": 1.8, "Hf(cyclo[CCHCHCHCH])*": 0.46}, "change_in_solids": {}}]}, "simulated_window_up_to_400_°C": {"rev-vdW-DF2": "none", "r²SCAN+rVV10": "none", "optB88-vdW": "none", "RPBE": "none", "agreement": "No functional has one.", "rev-vdW-DF2, if every adsorbate crowds every other": "none"}}